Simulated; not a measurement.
{"formula": "Y3MgAl8", "space_group": "P3m1", "property": "orbital make-up of the electronic states", "method": {"name": "r²SCAN, with Löwdin's projections of the states", "program": "our DFT code", "known_error": "In our tests on 61 crystals, our DFT code and VASP agreed within 0.05 eV on a centre and 1 point on a share nine times in ten, but another choice of orbitals often changes a share by 10 to 60% of itself, and typically moves a centre by 0.1 eV, or by 0.3 for an early metal's d and 0.7 for a metal's p."}, "notes": ["Our DFT code projects the states on free atoms' orbitals, made orthogonal by Löwdin's method, and our own script averages over energy, so counts and shares are approximate.", "A shell's centre is the mean energy of the middle 80% of its filled states, over all its element's atoms, and its marks are the means around their 10% and 90% points. Its count includes its share of the bonds, so a formally empty shell has one too.", "Energies are from the Fermi level, and states are counted down to −17 eV. A shell may have gaps between its marks, so its centre is a mean and needn't be a level. Weight in a distant band can pull a mark far out, and the centre too.", "Densities of states are of both spins, and are converged to about 5%, except beside narrow peaks and in dips. Those at the Fermi level are averaged over about 0.1 eV, so beside a steep edge they take in its tail.", "The rest of the states lies in shells that aren't named, such as most elements' outer s, or in no orbital, as between the atoms. Most metals' empty p shells aren't projected on, so their neighbours' counts and shares take in part of that weight.", "The d shell of Y is wide enough to take in part of the neighbours' states, so its weight in the filled states and at the Fermi level can be too high."], "caution": "The crystal's structure or ground state is in some doubt; see the notes after the results.", "structure": {"cell": {"a": 5.512, "c": 9.005}, "sites": [["Y", "1a", 0, 0, 0], ["Y", "1a", 0, 0, 0.3687], ["Y", "1b", "1/3", "2/3", 0.5068], ["Mg", "1b", "1/3", "2/3", 0.8764], ["Al", "1c", "2/3", "1/3", 0.442], ["Al", "1c", "2/3", "1/3", 0.9369], ["Al", "3d", 0.4971, 0.5029, 0.188], ["Al", "3d", 0.8371, 0.1629, 0.6906]], "relaxed_in": "r²SCAN", "starting_structure": "a calculated one from the Alexandria database"}, "values": {"filled_shells": {"Y 4d": {"electrons_per_atom": 2.3, "centre_eV": -1.98, "lower_mark_eV": -5.5, "upper_mark_eV": -0.3}, "Al 3p": {"electrons_per_atom": 2.3, "centre_eV": -3.32, "lower_mark_eV": -7.2, "upper_mark_eV": -0.7}}, "states_at_the_fermi_level_per_eV_per_atom": 0.55, "mean_states_per_eV_per_atom_in_ranges_from_the_fermi_level": {"−1.5 to 0 eV": 0.47, "−0.3 to 0 eV": 0.51, "0 to 0.3 eV": 0.51, "0 to 1.5 eV": 0.46}, "shares_at_the_fermi_level_percent": {"Y 4d": 43, "Al 3p": 39, "the rest": 17}, "states_at_the_fermi_level_per_eV_per_atom_of_its_element": {"Y 4d": 0.96, "Al 3p": 0.33}}, "ground_state": {"method": "r²SCAN", "program": "our DFT code", "energy_above_hull_meV_per_atom": 32, "magnetic_order": "none"}, "notes_on_the_results": {"notes": ["Within 1.5 eV of the Fermi level the density of states, per eV and atom and averaged over about 0.1 eV, is highest (0.68) at the upper end of that range. Within 1.5 eV of the Fermi level it is lowest (0.32) at +1.30 eV.", "The remaining notes are on the crystal's structure and ground state.", "Another structure of this formula, one from Alexandria in space group R3m, lies 9 meV per atom below the crystal."]}, "run_times": {"this_property": ["Our DFT code, r²SCAN single point with density of states (12 atoms, 256 k-points, 1,568-point k-mesh for the density of states): 36 s on 16 vCPUs (Intel Xeon)."]}}